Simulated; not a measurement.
{"property": "hyperfine couplings of a paramagnetic defect, as ESR and ENDOR would see them", "host": "silicon", "formula": "Si", "defect": "B on a site of Si next to an interstitial Mn", "symbol": "B_Si–Mn_i", "charge": 0, "spin_S": "2", "method": "Every coupling is calculated by DFT, and not measured, in the plane-wave PAW program VASP 6.6.1 (a patched build), with the tensors as in Szász, Hornos, Marsman and Gali (Phys. Rev. B 88, 075202). Each is under its method's name: the screened hybrid HSE06; DD-PBE0, an unscreened hybrid with a share of 1/ε∞ = 0.089 of exact exchange (with ε∞ from HSE06 in our DFT code); the meta-GGA r²SCAN; or the GGA PBEsol. With less exact exchange a trapped carrier tends to spread further. The cell has 216 sites, on r²SCAN's lattice from our DFT code, with the Γ point alone, a cutoff of 400 eV and the PAW files B, Mn_pv and Si_GW. The starting structure and the spin came from an earlier search over sites, shapes and spins, in r²SCAN and HSE06 in our DFT code. HSE06 relaxed it at that spin, aiming at forces under 0.05 eV/Å. Each method was then made self-consistent at that one structure and spin, from HSE06's orbitals. To show the one k-point's error, which is probably smaller in the hybrids, PBEsol was also run on a 2×2×2 Monkhorst–Pack mesh. The contact term includes VASP's perturbative term for the core's polarisation at B and Mn, which VASP finds with a GGA's potential in every method. It leaves out the frozen core's polarisation at Si. No zero-field splitting is given, since this method can't give one for spins on heavier atoms or on separate anions. The calculation is scalar-relativistic, with no spin–orbit coupling, and so has no g shift and no orbital term. It has no vibrations either. Nuclear spins, moments and abundances are from EasySpin's table, after Stone (IAEA INDC(NDS)-0658 and 0650).", "lab_check": "For transition-metal guests' own nuclei, the method missed its check against 28 measured couplings: HSE06's median error in a coupling's size was 39%, with 8 within 30%. DD-PBE0's was 39%, r²SCAN's 51% and PBEsol's 48%. Even the 16 d³ and d⁵ ions of V to Fe, which have little orbital moment, were all too small in size in HSE06, by 30 to 57%. The 5 d⁷ and d⁸ ions of Co, Ni and Cu, whose orbital term is left out, were all too large, by 15 to 216%. For nuclei other than transition-metal guests' own, the method passed its check against 73 measured couplings of 45 centres: HSE06's median error in a coupling's size was 7%, with 65 within 30%. DD-PBE0's was 7%, r²SCAN's 10% and PBEsol's 19%. HSE06's median error in 16 measured quadrupole couplings' sizes was 8%, and 58 of 71 centres had the point group of their source's model. Signs weren't checked, and many of the measured values were read from abstracts or from others' tables. Another 8 measured centres have no finished calculation.", "known_error": "In tests in HSE06 on a few centres, the largest coupling of the atom with the most spin changed by up to 7% in a cell twice as large (5 centres, in SiC, AlN, Si₃N₄ and HfO₂), by up to 3% with a higher cutoff and finer grids (9 centres), and by under 1% when relaxed further (10). In the first two of those tests, weaker couplings changed by up to 11% and 6%. All of those were at the Γ point. For five more centres in smaller cells of InGaZnO₄, In₂O₃ and ZnO, three of them at a mean-value point, the higher cutoff and finer grids changed none by over 4%. In narrower gaps the spin reaches further, and the errors are larger: for Se⁺ in Si, in PBEsol, 512 sites on a mesh changed the nearest Si's coupling by about 20%, and a weaker one by over a factor of two. Each PAW file was tested on a few small radicals or free ions, against all-electron X2C in PySCF in the same functional, with the coupling's operator by our own code. Each isotope below has VASP's error in a for the worst test with s-like spin, and for the worst with pure p or d spin, whose a comes from polarisation alone, where there was such a test. Those errors are percentages of the all-electron HSE06 value, and a positive one lies on the side away from zero. With p or d spin, much of r²SCAN's and PBEsol's difference from HSE06 in a is this error in the core's treatment, so b and the atoms' spins compare the functionals more fairly. The field gradients weren't tested in that way. Quadrupole couplings of B, Zn, Ga, Ge and In may be somewhat off. Searching 61 defects again, with three times the random moves, found a lower state at 7 of their 183 stable charges (4%).", "definitions": "Couplings are for H = S·A·I, with the state's whole spin S, and include the sign of the isotope's magnetic moment. The isotropic part a is the contact term. The axial part b is half of the dipolar principal value of largest size, so an axial tensor has a + 2b along its axis and a − b across it. At g = 2, 28.0 MHz splits a line by 1 mT. Vzz is the electric field gradient's principal value of largest size, and η is |Vxx − Vyy|/|Vzz|. In the methods other than HSE06, b and Vzz are from the principal values whose axes lie nearest to HSE06's. An atom's spin is the net spin, in electrons, of all the space that is nearer to it than to any other atom, so a vacancy's is shared among its neighbours. The parts by angular momentum are those within its PAW sphere, which misses much of a diffuse orbital and can take in some of a neighbour's. Places are in Å from the defect's middle. They and the axes are in the Cartesian frame of the primitive cell below. A small v is a vacancy.", "notes": ["Spin lies in the d shell of Mn. Except in high-spin d⁵ and octahedral d³, the missing orbital term can change its couplings by up to a factor of three, or even their sign."], "structure_in_HSE06": {"in_words": "One B lies on a 4-fold site of Si, with 4 Si at 2.08 to 2.15 Å and 1 Mn at 2.25 Å. One Mn lies between the sites, with 1 B at 2.25 Å and 9 Si at 2.41 to 2.81 Å. Those two atoms are 2.25 Å apart.", "atoms_as_element_x_y_z_spin": ["B 0.65 -0.65 -0.65 0.04", "Mn -0.65 0.65 0.65 3.75", "Si 1.85 -1.84 -1.85 0.01", "Si -0.55 -1.96 0.55 0.00", "Si -0.56 0.58 -1.93 0.01", "Si 1.93 0.58 0.56 0.01", "Si -2.06 -0.71 2.06 0.05", "Si -2.10 2.07 -0.73 0.06", "Si 0.74 2.07 2.10 0.06", "Si -0.70 3.42 0.70 0.02", "Si -0.69 0.72 3.46 -0.02", "Si -3.46 0.72 0.69 -0.02"]}, "spin_on_all_atoms_by_element": {"HSE06": {"B": 0.04, "Mn": 3.75, "Si": 0.21}, "DD-PBE0": {"B": 0.06, "Mn": 3.37, "Si": 0.57}, "r²SCAN": {"B": 0.06, "Mn": 3.46, "Si": 0.48}, "PBEsol": {"B": 0.09, "Mn": 2.97, "Si": 0.94}, "PBEsol on the mesh": {"B": 0.08, "Mn": 3.04, "Si": 0.88}}, "isotopes": {"⁵⁵Mn": {"I": "5/2", "γ/2π_MHz/T": 10.529, "Q_barn": 0.33, "natural_abundance_percent": 100.0, "tests_on_radicals": {"with pure d spin": {"all_electron_a_in_HSE06_MHz": -291, "VASP's_error_percent": {"HSE06": -9, "r²SCAN": 13, "PBEsol": 0}}}}, "¹¹B": {"I": "3/2", "γ/2π_MHz/T": 13.663, "Q_barn": 0.04059, "natural_abundance_percent": 80.1, "tests_on_radicals": {"with s-like spin": {"all_electron_a_in_HSE06_MHz": 375, "VASP's_error_percent": {"HSE06": 1, "r²SCAN": 2, "PBEsol": 4}}, "with pure p spin": {"all_electron_a_in_HSE06_MHz": -22.0, "VASP's_error_percent": {"HSE06": 99, "r²SCAN": -81, "PBEsol": 5}}, "VASP's_error_in_b_in_HSE06_percent": 2}}, "²⁹Si": {"I": "1/2", "γ/2π_MHz/T": -8.465, "natural_abundance_percent": 4.6832, "tests_on_radicals": {"with s-like spin": {"all_electron_a_in_HSE06_MHz": -416, "VASP's_error_percent": {"HSE06": 1, "r²SCAN": -5, "PBEsol": 2}}, "with pure p spin": {"all_electron_a_in_HSE06_MHz": -145, "VASP's_error_percent": {"HSE06": 3, "r²SCAN": -15, "PBEsol": 8}}, "VASP's_error_in_b_in_HSE06_percent": -1}}}, "about_the_shells": "No symmetry was imposed on the runs. The approximate point group has those of the crystal's operations that keep the nearby atoms within 0.07 Å (0.2 Å in a flexible network, if its bonds match), and the main spins and their couplings within 15%, in HSE06 or on a mesh if one was run. Spins and tensors are averaged over it, since the supercell and its k-point often have less symmetry than the defect. Where they split like nuclei by more than that, the group found is too low. A shell is the nuclei of one element that lie about as far from the defect's middle and whose principal values match within about 5% of the largest, by symmetry or by chance. Its values are their mean, and its place, neighbours and axis are those of one of them. Only the defect's own atoms, those with the most spin and the most strongly coupled are given, and none that lies nearly as close to the defect's image in the next cell. The values are for one frozen structure, whose spin can be gathered on fewer atoms than ESR finds. A real centre that hops or tunnels between like distortions shows their average, and one on another of the host's sites may differ.", "approximate_point_group": "Cs", "shells": [{"nucleus": "⁵⁵Mn", "count": 1, "role": "the defect's own and the one with the most spin in HSE06", "place_Å": "-0.65 0.65 0.65", "neighbours": "1 B at 2.25 Å and 9 Si at 2.41 to 2.81 Å", "spin_on_each_atom": {"HSE06": 3.746, "DD-PBE0": 3.372, "r²SCAN": 3.459, "PBEsol": 2.974, "PBEsol on the mesh": 3.042}, "spin_in_its_sphere_in_HSE06": {"s": 0.024, "p": 0.027, "d": 3.614}, "isotropic_a_MHz": {"HSE06": -108, "DD-PBE0": -88.9, "r²SCAN": -60.4, "PBEsol": -77.9, "PBEsol on the mesh": -77.9}, "core's_part_of_a_in_HSE06_MHz": -228, "axial_b_MHz": {"DD-PBE0": -12.6, "PBEsol": -9.12, "PBEsol on the mesh": -12.2}, "principal_values_in_HSE06_MHz": [-130, -106, -87.0], "quadrupole_coupling_eQVzz/h_MHz": {"DD-PBE0": -33.4, "PBEsol": -22.7, "PBEsol on the mesh": -30.8}, "η_in_HSE06": 0.23}, {"nucleus": "¹¹B", "count": 1, "role": "the defect's own", "place_Å": "0.65 -0.65 -0.65", "from_the_nearest_atom_with_the_most_spin_Å": 2.25, "neighbours": "4 Si at 2.08 to 2.15 Å and 1 Mn at 2.25 Å", "spin_on_each_atom": {"HSE06": 0.043, "DD-PBE0": 0.063, "r²SCAN": 0.064, "PBEsol": 0.086, "PBEsol on the mesh": 0.077}, "spin_in_its_sphere_in_HSE06": {"s": -0.004, "p": 0.017}, "isotropic_a_MHz": {"HSE06": -5.87, "DD-PBE0": -5.17, "r²SCAN": -3.52, "PBEsol": -3.52, "PBEsol on the mesh": -4.08}, "core's_part_of_a_in_HSE06_MHz": -1.06, "axial_b_MHz": {"HSE06": 0.98, "DD-PBE0": 0.77, "r²SCAN": 0.72, "PBEsol": 0.63, "PBEsol on the mesh": 0.68}, "principal_values_in_HSE06_MHz": [-7.02, -6.68, -3.91], "axis_of_b_in_HSE06": "0.58 -0.56 -0.58", "quadrupole_coupling_eQVzz/h_MHz": {"HSE06": -0.55, "DD-PBE0": -0.53, "r²SCAN": -0.55, "PBEsol": -0.53, "PBEsol on the mesh": -0.52}, "η_in_HSE06": 0.25}, {"nucleus": "²⁹Si", "count": 1, "place_Å": "-2.06 -0.71 2.06", "from_the_nearest_atom_with_the_most_spin_Å": 2.41, "neighbours": "4 Si at 2.35 to 2.47 Å and 1 Mn at 2.41 Å", "spin_on_each_atom": {"HSE06": 0.053, "DD-PBE0": 0.078, "r²SCAN": 0.078, "PBEsol": 0.1, "PBEsol on the mesh": 0.094}, "spin_in_its_sphere_in_HSE06": {"s": -0.005, "p": 0.018}, "isotropic_a_MHz": {"HSE06": 12.7, "DD-PBE0": 9.37, "r²SCAN": 7.28, "PBEsol": 8.4, "PBEsol on the mesh": 6.65}, "axial_b_MHz": {"HSE06": 1.6, "DD-PBE0": 1.56, "r²SCAN": 1.8, "PBEsol": 1.64, "PBEsol on the mesh": 1.53}, "principal_values_in_HSE06_MHz": [15.9, 12.2, 10.1], "axis_of_b_in_HSE06": "0.55 0.62 -0.55"}, {"nucleus": "²⁹Si", "count": 1, "place_Å": "1.85 -1.84 -1.85", "from_the_nearest_atom_with_the_most_spin_Å": 4.32, "neighbours": "1 B at 2.08 Å and 3 Si at 2.39 Å", "spin_on_each_atom": {"HSE06": 0.006, "DD-PBE0": 0.013, "r²SCAN": 0.009, "PBEsol": 0.019, "PBEsol on the mesh": 0.019}, "spin_in_its_sphere_in_HSE06": {"s": 0.004, "p": 0.001, "d": 0.001}, "isotropic_a_MHz": {"HSE06": -9.39, "DD-PBE0": -10.5, "r²SCAN": -10.3, "PBEsol": -10.5, "PBEsol on the mesh": -12.1}, "axial_b_MHz": {"HSE06": -0.53, "DD-PBE0": -0.69, "r²SCAN": -0.66, "PBEsol": -0.83, "PBEsol on the mesh": -0.74}, "principal_values_in_HSE06_MHz": [-10.4, -8.88, -8.84], "axis_of_b_in_HSE06": "0.59 -0.56 -0.59"}, {"nucleus": "²⁹Si", "count": 1, "place_Å": "-0.70 3.42 0.70", "from_the_nearest_atom_with_the_most_spin_Å": 2.76, "neighbours": "4 Si at 2.36 to 2.41 Å and 1 Mn at 2.76 Å", "spin_on_each_atom": {"HSE06": 0.021, "DD-PBE0": 0.038, "r²SCAN": 0.034, "PBEsol": 0.05, "PBEsol on the mesh": 0.048}, "spin_in_its_sphere_in_HSE06": {"s": 0.002, "p": 0.009, "d": 0.001}, "isotropic_a_MHz": {"HSE06": -5.8, "DD-PBE0": -5.23, "r²SCAN": -5.58, "PBEsol": -4.58, "PBEsol on the mesh": -5.56}, "axial_b_MHz": {"HSE06": -1.41, "DD-PBE0": -1.63, "r²SCAN": -1.68, "PBEsol": -1.72, "PBEsol on the mesh": -1.62}, "principal_values_in_HSE06_MHz": [-8.62, -4.65, -4.13], "axis_of_b_in_HSE06": "0.71 0.00 0.71"}, {"nucleus": "²⁹Si", "count": 2, "place_Å": "-2.10 2.07 -0.73", "from_the_nearest_atom_with_the_most_spin_Å": 2.46, "neighbours": "4 Si at 2.35 to 2.46 Å and 1 Mn at 2.46 Å", "spin_on_each_atom": {"HSE06": 0.057, "DD-PBE0": 0.081, "r²SCAN": 0.081, "PBEsol": 0.103, "PBEsol on the mesh": 0.096}, "spin_in_its_sphere_in_HSE06": {"s": -0.002, "p": 0.019, "d": 0.002}, "isotropic_a_MHz": {"HSE06": 5.29, "DD-PBE0": 4.5, "r²SCAN": 1.89, "PBEsol": 3.18, "PBEsol on the mesh": 2.61}, "axial_b_MHz": {"HSE06": 1.39, "DD-PBE0": 1.54, "r²SCAN": 1.68, "PBEsol": 1.6, "PBEsol on the mesh": 1.5}, "principal_values_in_HSE06_MHz": [8.07, 5.09, 2.71]}, {"nucleus": "²⁹Si", "count": 2, "place_Å": "-3.46 0.72 0.69", "from_the_nearest_atom_with_the_most_spin_Å": 2.81, "neighbours": "4 Si at 2.35 to 2.42 Å and 1 Mn at 2.81 Å", "spin_on_each_atom": {"HSE06": -0.018, "DD-PBE0": -0.002, "r²SCAN": -0.008, "PBEsol": 0.013, "PBEsol on the mesh": 0.011}, "spin_in_its_sphere_in_HSE06": {"s": 0.002, "p": -0.008, "d": 0.002}, "isotropic_a_MHz": {"HSE06": -4.81, "DD-PBE0": -4.61, "r²SCAN": -4.29, "PBEsol": -4.14, "PBEsol on the mesh": -4.85}, "axial_b_MHz": {"HSE06": 0.49, "DD-PBE0": 0.28, "r²SCAN": 0.39, "PBEsol": -0.22, "PBEsol on the mesh": 0.01}, "principal_values_in_HSE06_MHz": [-5.74, -4.85, -3.83]}, {"nucleus": "²⁹Si", "count": 2, "place_Å": "-3.45 3.47 -2.05", "from_the_nearest_atom_with_the_most_spin_Å": 4.8, "neighbours": "4 Si at 2.35 to 2.36 Å", "spin_on_each_atom": {"HSE06": 0.015, "DD-PBE0": 0.021, "r²SCAN": 0.02, "PBEsol": 0.027, "PBEsol on the mesh": 0.026}, "spin_in_its_sphere_in_HSE06": {"s": 0.002, "p": 0.006, "d": 0.001}, "isotropic_a_MHz": {"HSE06": -3.88, "DD-PBE0": -4.09, "r²SCAN": -4.96, "PBEsol": -3.65, "PBEsol on the mesh": -4.43}, "axial_b_MHz": {"HSE06": -0.73, "DD-PBE0": -0.87, "r²SCAN": -0.91, "PBEsol": -1.02, "PBEsol on the mesh": -0.9}, "principal_values_in_HSE06_MHz": [-5.34, -3.2, -3.1], "axis_of_b_in_HSE06": "-0.52 0.63 -0.58"}], "agreement_between_methods": {"about": "Each is against HSE06. The overlap is 1 − Σ|s − s′|/Σ(|s| + |s′|) over all atoms, and is 1 where their spins are the same. The counts and the mean are over the shells above that have a principal value of 5 MHz or more in HSE06, and the mean is of the changes' sizes, in the principal value whose axis lies nearest to that of HSE06's largest.", "DD-PBE0": {"overlap_of_the_atoms'_spins": 0.91, "shells_with_the_same_sign_of_a": "8 of 8", "same_strongest_shell": true, "mean_change_in_the_largest_principal_value_percent": 11}, "r²SCAN": {"overlap_of_the_atoms'_spins": 0.93, "shells_with_the_same_sign_of_a": "8 of 8", "same_strongest_shell": true, "mean_change_in_the_largest_principal_value_percent": 24}, "PBEsol": {"overlap_of_the_atoms'_spins": 0.82, "shells_with_the_same_sign_of_a": "8 of 8", "same_strongest_shell": true, "mean_change_in_the_largest_principal_value_percent": 21}}, "host_crystal": {"space_group": "Fd-3m", "primitive_cell_Å": ["0.0000 2.7221 -2.7221", "-2.7221 -2.7221 0.0000", "0.0000 2.7221 2.7221"], "supercell_matrix": [[-3, -6, -3], [-3, 0, 3], [-3, 0, -3]], "nearest_image_Å": 16.3}, "run_times": ["a rough start in PBEsol or PBEsol+U, an HSE06 relaxation, and the couplings in HSE06 and then in the three other methods, and in PBEsol on a mesh, in VASP (217 atoms): 11,734 s on 32 vCPUs (AMD EPYC)."]}